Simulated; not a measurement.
{"formula": "KNa2Ag3P2", "space_group": "R-3m", "property": "orbital make-up of the electronic states", "method": {"name": "r²SCAN, with Löwdin's projections of the states", "program": "our DFT code", "known_error": "In our tests on 61 crystals, our DFT code and VASP agreed within 0.05 eV on a centre and 1 point on a share nine times in ten, but another choice of orbitals often changes a share by 10 to 60% of itself, and typically moves a centre by 0.1 eV, or by 0.3 for an early metal's d and 0.7 for a metal's p."}, "notes": ["Our DFT code projects the states on free atoms' orbitals, made orthogonal by Löwdin's method, and our own script averages over energy, so counts and shares are approximate.", "A shell's centre is the mean energy of the middle 80% of its filled states, over all its element's atoms, and its marks are the means around their 10% and 90% points. Its count includes its share of the bonds, so a formally empty shell has one too.", "Energies are from the valence-band top, and states are counted down to −12 eV, or −17 for K 3p and P 3p. A shell may have gaps between its marks, so its centre is a mean and needn't be a level. Weight in a distant band can pull a mark far out, and the centre too.", "The shares of the highest filled and the lowest empty state are means over any states that are degenerate with them. Those within 0.3 eV can differ, since a flatter band nearby can outweigh that state."], "caution": "Some of these results are doubtful; see the notes after them.", "structure": {"cell": {"a": 5.671, "c": 19.927}, "sites": [["K", "3a", 0, 0, 0], ["Na", "6c", 0, 0, 0.4057], ["Ag", "9d", 0.5, 0, 0.5], ["P", "6c", 0, 0, 0.2587]], "relaxed_in": "r²SCAN", "starting_structure": "a calculated one, made by putting other elements into a structure from the Materials Project or the Crystallography Open Database and relaxing it with the learned potential PET-OMat"}, "values": {"filled_shells": {"K 3p": {"electrons_per_atom": 6.0, "centre_eV": -14.71, "lower_mark_eV": -14.7, "upper_mark_eV": -14.7}, "Ag 4d": {"electrons_per_atom": 9.8, "centre_eV": -4.68, "lower_mark_eV": -5.7, "upper_mark_eV": -3.5}, "P 3p": {"electrons_per_atom": 4.4, "centre_eV": -1.98, "lower_mark_eV": -5.1, "upper_mark_eV": -0.7}}, "shares_within_0.3_eV_of_the_valence_band_top_percent": {"P 3p": 60, "Ag 4d": 23, "the rest": 17}, "shares_within_0.3_eV_of_the_conduction_band_bottom_percent": {"P 3p": 9, "Ag 4d": 2, "the rest": 89}, "shares_of_the_highest_filled_state_percent": {"P 3p": 61, "Ag 4d": 25, "the rest": 15}, "shares_of_the_lowest_empty_state_percent": {"P 3p": 4, "Ag 4d": 2, "the rest": 94}}, "ground_state": {"method": "r²SCAN", "program": "our DFT code", "energy_above_hull_meV_per_atom": 0, "magnetic_order": "none"}, "notes_on_the_results": {"notes": ["The highest energy at which K 3p holds most of the states is −14.64 eV, and the next band begins 3.60 eV above that.", "The rest of the states lies in shells that aren't named, such as most elements' outer s, or in no orbital, as between the atoms. At the conduction-band bottom it is so large that the named shells are a poor description. Most metals' empty p shells aren't projected on, so their neighbours' counts and shares take in part of that weight.", "The remaining notes are on the crystal's structure and ground state.", "At its size, the gap in r²SCAN is typically 20 to 40% too narrow, by our tests, and can be under half the real one."]}, "run_times": {"this_property": ["Our DFT code, r²SCAN single point with density of states (8 atoms, 6×6×6 k-mesh, 12×12×12 k-mesh for the density of states): 18 s on 16 vCPUs (Intel Xeon)."]}}